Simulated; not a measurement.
{"formula": "Ag3Sn2Ge3P6", "space_group": "I-43m", "property": "point defect", "of": {"defect": "C on P's site"}, "method": {"name": "HSE06 supercell at one k-point, with the atoms held where r²SCAN left them after a search in PBEsol, and corrected for its size", "program": "VASP 6.6.1, with our DFT code for the band gap and the permittivities, and pydefect 0.10.1 for the correction", "known_error": "Only two deep acceptors' levels were checked, which were 0.06 and 0.13 eV deeper than measured."}, "notes": ["Charges from +1 to −1 were calculated, in a supercell of 56 atoms whose images lie 10.5 Å apart. There, at one mean-value k-point, away from Γ, VASP relaxed eight defect structures with PBEsol, and then, with r²SCAN, the best at each charge that the defect held. A relaxation stops, often at its first step in the second functional, once it is predicted to gain under 4 meV more in the first or 8 meV in the second, and that gain is counted. One that runs out of steps may have up to 50 meV left. The size correction (after Kumagai and Oba) uses a static permittivity of 19.5, from our DFT code's perturbation theory with r²SCAN. That functional gives this crystal a direct gap of only 0.35 eV, so the permittivity is a rough one, from a coarse k-mesh that avoids the points of high symmetry.", "Only the nearest neighbours are listed, so longer bonds may be left out.", "A shallow level's depth isn't the hybrid's own, since the model takes its mass and permittivity from the study in r²SCAN."], "caution": "Some of these results are doubtful; see the notes after them.", "values": {"host_band_gap_eV": 0.5, "stable_charges": [0, -1], "transition_levels": [{"charges": "0/-1", "above_valence_band_eV": 0.02, "below_conduction_band_eV": 0.48, "kind": "shallow acceptor"}]}, "structure": {"cell": {"a": 10.541}, "sites": [["Ag", "12e", 0.1941, 0, 0], ["Sn", "8c", 0.2064, 0.2064, 0.2064], ["Ge", "12d", 0.25, 0.5, 0], ["P", "24g", 0.1253, 0.1253, 0.6341]], "relaxed_in": "r²SCAN", "starting_structure": "a measured one from the Crystallography Open Database"}, "ground_state": {"method": "r²SCAN", "program": "our DFT code", "energy_above_hull_meV_per_atom": 0, "magnetic_order": "none"}, "notes_on_the_results": {"notes": ["VASP then ran HSE06 on two of the defect's structures and on the perfect cell, with the atoms held. Those are the states that were stable in r²SCAN or might become so, and the hybrid hasn't tested any other charge. The valence-band top is the perfect cell's highest level, moved by r²SCAN's step from its k-point to the true top, and the gap of 0.5 eV is HSE06's by our DFT code. These values leave out spin–orbit coupling, which hardly changes the ground state's gap.", "As the Fermi level rises through the gap, the defect's charge goes from 0 to −1. (0/−1) is shallow: no deeper state of its hole was found, and a hydrogen-like model with a calculated band mass of 0.64 free-electron masses binds it by roughly 0.023 eV. No positive state was found to be stable in the gap.", "Counting from the valence-band top, the study from r²SCAN's energies, in the same gap, has (0/−1) shallow, about 0.023 eV from the valence-band top by a hydrogen-like model.", "At a charge of −1, it has 2 Ge at 1.98 Å, 1 Sn at 2.28 Å and 1 Ag at 2.40 Å, where P had 2 Ge at 2.34 Å, 1 Ag at 2.60 Å and 1 Sn at 2.62 Å.", "In HSE06 some of the charge is in a band at a charge of 0, so that state is left out.", "These further numbers aren't settled. A state at a charge of 0 isn't counted, since some of the charge is in a band. If it is counted, then by HSE06's own states, at 0 and −1, (0/−1) lies 0.23 eV above the valence-band top. The energy of so spread a hole depends on the cell. At its one k-point, the perfect crystal's highest filled level lies 0.03 eV below the valence-band top, and the hole gains up to 0.11 eV by exchange with itself.", "The remaining notes are on the crystal's structure and ground state.", "The ground state's band edges weren't searched for again with spin–orbit coupling, so its gap with that may be too wide.", "In r²SCAN, a gap as narrow as this crystal's is often half the real one, or less."]}, "run_times": {"this_property": ["Our DFT code, r²SCAN single point (28 atoms, 3×3×3 k-mesh): 25 s on 4 vCPUs (AMD EPYC).", "Our DFT code, HSE06 single point with band energies (28 atoms, 3×3×3 k-mesh, bands at 4 k-points): 2.5 min on 32 vCPUs (AMD EPYC).", "Our DFT code, r²SCAN single point with band energies (28 atoms, 32 k-points, bands at 4 k-points): 43 s on 4 vCPUs (AMD EPYC).", "Our DFT code, r²SCAN DFPT permittivity and Born charges with their ground state (28 atoms, 3×3×3 k-mesh): 13 min on 16 vCPUs (AMD EPYC).", "Our DFT code, r²SCAN DFPT Γ-point phonons with their ground state (28 atoms, 3×3×3 k-mesh): 43 min on 16 vCPUs (AMD EPYC).", "pydefect, finite-size charge corrections, 8 runs: 2 to 3 s each on 4 vCPUs, summing to 17 s.", "Its runs, timed or not, include those on the perfect crystal, and the semilocal search for the defect's structures."]}}